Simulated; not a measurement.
{"material": "amorphous Si₆₇Ca₃₃ oxide", "family": "silicate glasses and oxynitrides", "design": {"base": "Si", "second": "Ca", "second_percent": 33, "third": null, "third_percent": 0, "fourth": null, "fourth_percent": 0, "nitrogen": 0}, "nominal_atomic_percent": {"Ca": 12.36, "O": 62.55, "Si": 25.09}, "method": "One cell of this glass, which learned potentials quenched from the melt and DFT then relaxed. One cell's values scatter about the glass's. Springs kept the hot anions from pairing. So fast a quench leaves more disorder than a real glass has, and the composition may really crystallise or unmix. VASP then calculated the cells in r²SCAN+rVV10 at one k-point, without spin. A cell counts as relaxed if no force is over 0.15 eV/Å. A learned potential proposes how the ions follow a strain or a field, and directions in which it slides are pinned. That can leave one cell's modulus a fifth too high. The moduli are Voigt's averages, an upper bound. Neighbours are counted within 1.32 times the cation's usual distance to its three nearest anions, and their means are over the cations. The mean bond length averages each kind of bond's median. The formation energy is from the elements' crystals and molecules, whose runs had their own cutoff and k-meshes, with no correction. The electrons' responses are plain r²SCAN's. The spectrum is of independent electrons on a finer mesh, with the empty bands raised by HSE06's shift. Tauc's line is fitted where α is 30,000 to 200,000 per cm, and no gap is given where it ends well below the cells' lowest transitions. The index is at 633 nm, from ε∞ in a finite field, with that spectrum's dispersion.", "check_against_measurements": {"summary": "Against measurements on dense films and bulk glasses of oxides and oxynitrides, this method's mean error, and its root-mean-square error in a change, were: density 1% low and 5% (45 cases); Young's modulus 18% low and 21% (29 cases); index 1% high and 3% (34 cases); dielectric constant κ 3% low and 37% (76 cases); Tauc gap 13% low and 23% (31 cases, and 1 with no value). Over amorphous materials of all sorts, they were 1% high and 2% for 50 bond lengths, and 1% high and 13% for 53 coordination numbers. No formation energy or thermal conductivity was compared.", "properties": {"density": {"bar": "met", "least_change_taken_as_resolved": "12%"}, "Young's modulus": {"bar": "missed, with an error in a change of 21% (23% among films), against a bar of 11% and 64% for predicting no change", "least_change_taken_as_resolved": "26%"}, "refractive index": {"bar": "missed, with an error in a change of 4.1% among films, against a bar of 3.5% and 19% for predicting no change", "least_change_taken_as_resolved": "7%"}, "dielectric constant κ": {"bar": "missed, with an error in a change of 37% (45% among films), against a bar of 15% and 90% for predicting no change", "least_change_taken_as_resolved": "57%"}, "Tauc gap": {"bar": "missed, with an error in a change of 23%, against a bar of 9% and 39% for predicting no change", "least_change_taken_as_resolved": "26%"}, "mean bond length": {"bar": "missed, with an error in a change of 2.7% among films, against a bar of 2% and 22% for predicting no change", "least_change_taken_as_resolved": "4%"}, "mean coordination number": {"bar": "missed, with an error in a change of 13% (15% among films), against a bar of 10% and 69% for predicting no change", "least_change_taken_as_resolved": "17%"}}}, "atoms_in_the_cell": {"Ca": 13, "O": 63, "Si": 25}, "density_g_per_cm3": 2.647, "youngs_modulus_gpa": 71.916, "mean_coordination": 4.579, "mean_bond_length_angstrom": 1.938, "formation_energy_ev_per_atom": -3.125, "static_dielectric_constant": 7.351, "refractive_index": 1.589, "tauc_gap_ev": 6.386, "bulk_modulus_gpa": 54.286, "shear_modulus_gpa": 28.11, "electronic_dielectric_constant": 2.488, "hse06_gap_between_levels_at_gamma_ev": 5.56, "failures": [], "structure_from_the_learned_potential": {"cubic_cell_side_angstrom": 11.19, "positions_angstrom": {"Ca": [[3.016, 0.189, 2.974], [2.611, 8.094, 8.381], [4.994, 6.595, 2.119], [2.372, 5.024, 10.964], [0.876, 0.549, 8.866], [5.435, 4.538, 8.843], [9.709, 9.235, 8.521], [0.965, 9.814, 5.512], [6.238, 2.504, 4.536], [5.736, 10.168, 0.633], [9.306, 4.066, 4.883], [7.952, 7.214, 0.155], [0.91, 3.721, 7.018]], "O": [[2.11, 0.807, 4.948], [4.453, 1.14, 5.95], [2.025, 9.839, 9.781], [2.138, 1.691, 7.463], [5.294, 7.972, 0.361], [10.115, 11.111, 9.759], [0.627, 4.354, 9.154], [7.327, 6.309, 5.383], [10.908, 5.46, 6.139], [10.898, 11.016, 7.057], [9.368, 7.691, 6.421], [5.349, 9.977, 6.964], [4.974, 8.338, 8.893], [7.519, 9.183, 8.408], [6.234, 1.888, 8.199], [2.747, 5.932, 1.894], [3.034, 3.352, 5.823], [5.137, 7.455, 4.975], [2.544, 5.641, 4.561], [3.559, 3.501, 9.64], [10.085, 6.842, 1.448], [5.089, 4.828, 4.706], [9.516, 5.037, 10.505], [1.332, 9.929, 3.314], [3.651, 6.469, 9.897], [7.467, 3.277, 6.287], [7.601, 0.851, 10.243], [5.224, 5.797, 7.117], [5.408, 4.099, 1.763], [10.171, 9.713, 2.243], [9.166, 0.533, 1.014], [5.177, 1.689, 10.648], [9.674, 2.414, 10.467], [10.121, 6.374, 8.453], [3.29, 2.76, 0.914], [7.613, 3.689, 0.445], [6.325, 6.216, 9.978], [7.792, 9.374, 0.933], [4.978, 1.565, 2.694], [7.912, 3.598, 8.94], [1.093, 10.997, 0.928], [9.283, 7.152, 3.875], [3.374, 3.454, 3.318], [7.145, 5.927, 1.874], [0.554, 6.433, 10.61], [0.926, 8.468, 1.023], [0.559, 7.971, 7.239], [10.517, 2.379, 6.025], [7.601, 3.566, 3.193], [2.58, 1.034, 10.358], [7.877, 10.807, 3.03], [0.66, 7.034, 3.393], [5.572, 10.721, 9.421], [2.9, 8.655, 6.091], [3.208, 7.902, 3.464], [8.737, 1.315, 7.581], [6.634, 0.216, 5.172], [7.73, 9.009, 4.959], [3.597, 10.459, 0.896], [4.476, 10.0, 4.496], [9.209, 0.135, 5.209], [9.902, 8.27, 10.53], [10.383, 4.798, 3.157]], "Si": [[7.092, 4.328, 1.882], [2.855, 1.661, 6.055], [5.998, 9.49, 8.38], [5.071, 7.21, 10.125], [2.38, 10.704, 11.088], [8.767, 10.334, 1.736], [5.717, 6.091, 5.673], [10.81, 5.49, 9.606], [10.4, 6.347, 2.981], [4.354, 2.919, 2.138], [9.203, 0.856, 10.627], [3.633, 2.241, 10.581], [9.915, 0.961, 6.458], [3.495, 4.357, 4.631], [2.197, 6.596, 3.236], [0.575, 9.787, 1.933], [10.959, 7.605, 0.297], [7.931, 10.573, 4.605], [6.176, 1.022, 9.566], [8.665, 3.671, 10.42], [10.667, 6.803, 6.961], [7.683, 2.542, 7.671], [8.395, 7.533, 5.141], [5.175, 10.899, 5.689], [3.867, 8.465, 4.862]]}}, "structure_relaxed_by_dft": {"cubic_cell_side_angstrom": 11.186, "positions_angstrom": {"Ca": [[2.969, 0.232, 2.973], [2.62, 8.077, 8.368], [4.993, 6.591, 2.116], [2.347, 5.012, 10.985], [0.881, 0.54, 8.868], [5.415, 4.547, 8.838], [9.693, 9.235, 8.53], [0.969, 9.811, 5.53], [6.255, 2.491, 4.508], [5.721, 10.188, 0.663], [9.342, 4.028, 4.824], [7.946, 7.224, 0.158], [0.911, 3.714, 7.015]], "O": [[2.12, 0.785, 4.982], [4.469, 1.151, 5.952], [2.023, 9.829, 9.776], [2.161, 1.695, 7.495], [5.302, 7.983, 0.374], [10.107, 11.118, 9.755], [0.614, 4.365, 9.135], [7.308, 6.315, 5.434], [10.892, 5.447, 6.126], [10.899, 10.996, 7.07], [9.395, 7.713, 6.392], [5.332, 9.97, 6.963], [4.964, 8.336, 8.908], [7.51, 9.164, 8.386], [6.228, 1.904, 8.197], [2.747, 5.913, 1.906], [3.029, 3.345, 5.829], [5.135, 7.465, 4.959], [2.545, 5.64, 4.571], [3.544, 3.513, 9.641], [10.084, 6.843, 1.452], [5.091, 4.83, 4.721], [9.497, 5.062, 10.487], [1.323, 9.936, 3.326], [3.639, 6.469, 9.929], [7.479, 3.263, 6.254], [7.606, 0.891, 10.247], [5.154, 5.826, 7.125], [5.41, 4.098, 1.765], [10.155, 9.702, 2.246], [9.175, 0.549, 1.021], [5.168, 1.688, 10.648], [9.688, 2.437, 10.482], [10.115, 6.398, 8.439], [3.284, 2.767, 0.916], [7.595, 3.694, 0.419], [6.316, 6.209, 9.986], [7.786, 9.393, 0.91], [4.984, 1.549, 2.678], [7.941, 3.593, 8.911], [1.076, 10.99, 0.929], [9.255, 7.056, 3.878], [3.392, 3.44, 3.33], [7.144, 5.931, 1.869], [0.549, 6.436, 10.605], [0.932, 8.461, 1.038], [0.593, 7.946, 7.223], [10.52, 2.361, 6.031], [7.616, 3.562, 3.174], [2.573, 1.031, 10.367], [7.867, 10.819, 3.021], [0.652, 7.03, 3.407], [5.587, 10.721, 9.421], [2.912, 8.678, 6.088], [3.198, 7.904, 3.461], [8.716, 1.287, 7.563], [6.646, 0.209, 5.177], [7.734, 8.988, 4.914], [3.582, 10.462, 0.916], [4.485, 10.008, 4.477], [9.229, 0.105, 5.199], [9.9, 8.276, 10.532], [10.437, 4.76, 3.106]], "Si": [[7.095, 4.328, 1.867], [2.869, 1.657, 6.078], [5.985, 9.483, 8.378], [5.063, 7.211, 10.142], [2.369, 10.695, 11.091], [8.761, 10.343, 1.73], [5.695, 6.104, 5.687], [10.796, 5.507, 9.592], [10.406, 6.318, 2.973], [4.358, 2.913, 2.133], [9.21, 0.877, 10.632], [3.623, 2.243, 10.576], [9.914, 0.939, 6.459], [3.498, 4.352, 4.64], [2.192, 6.592, 3.243], [0.566, 9.782, 1.945], [10.959, 7.607, 0.301], [7.937, 10.561, 4.593], [6.178, 1.032, 9.567], [8.661, 3.683, 10.404], [10.674, 6.802, 6.943], [7.682, 2.536, 7.648], [8.39, 7.511, 5.14], [5.18, 10.898, 5.685], [3.868, 8.48, 4.848]]}}, "run_times": ["melt and quench on the learned potential PET-MAD-S 1.6 (with VASP's single points, to correct its pressure), 6 runs (99 to 101 atoms): 5,994 to 7,785 s each on 4 vCPUs (AMD EPYC).", "r²SCAN+rVV10 relaxation in VASP, 6 runs (99 to 101 atoms): 273 to 1,061 s each on 16 vCPUs (AMD EPYC, Intel Xeon).", "r²SCAN response to a field in VASP, 4 runs (99 to 101 atoms): 847 to 1,763 s each on 16 vCPUs (AMD EPYC, Intel Xeon).", "r²SCAN+rVV10 force constants in VASP, 4 runs (99 to 101 atoms): 529 to 821 s each on 16 vCPUs (AMD EPYC, Intel Xeon).", "r²SCAN+rVV10 elastic constants in VASP, 6 runs (99 to 101 atoms): 810 to 1,422 s each on 16 vCPUs (AMD EPYC).", "HSE06 levels in VASP, 4 runs (99 to 101 atoms): 155 to 305 s each on 16 vCPUs (AMD EPYC).", "r²SCAN optical spectrum in VASP, 4 runs (99 to 101 atoms): 782 to 958 s each on 16 vCPUs (AMD EPYC).", "r²SCAN response to a field in VASP (again, by damped steps, as the Born charges had missed their sum rule) (99 atoms): 3,427 s on 16 vCPUs (AMD EPYC)."]}